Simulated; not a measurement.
{"formula": "VMn4Ga", "space_group": "C2/m", "property": "magnetocrystalline anisotropy and orbital moments", "method": {"name": "r²SCAN with spin–orbit coupling, in the projected form, by second variation, summed by tetrahedra, without the spins' canting", "program": "dft", "known_error": "On 20 ferromagnetic metals in our tests, given their measured structures and orders, it had the measured easy direction for 16 and the anisotropy constant within a factor of two for 10, but another order can reverse its sign. r²SCAN has no unique form for spins that can tilt. On 60 random magnets with small cells, in the DFT code but with smearing, older PAW data and coarser k-meshes, the spin–orbit part in its multicollinear form, which we trust less, differed from the projected form's by a median of 21%, and had the other sign for 6."}, "notes": ["The anisotropy is for 0 K, and includes the dipolar energy. We haven't tested the orbital moments against measurements.", "The remaining notes are on the crystal's structure and ground state.", "r²SCAN can give a metal moments that are too large, or that the real one lacks, and can choose the wrong order.", "r²SCAN's large moments on Mn made several metals' volumes over 5% too large in our tests."], "values": {"anisotropy_constant_MJ_per_m3": 0.42, "anisotropy_energy_meV_per_magnetic_atom": 0.045, "easy_axis": "[0.03 0 1]", "hard_axis": "[1 0 0.43]", "direction_is_clear_of_the_k_point_error": true, "orbital_moments_μB": {"spins along [0.03 0 1]": {"V": -0.023, "Mn1": 0.007, "Mn2": 0.008, "Ga": -0.002}, "spins along b": {"V": -0.023, "Mn1": 0.009, "Mn2": 0.008, "Ga": -0.001}}}, "structure": {"cell": {"a": 9.648, "b": 3.134, "c": 5.981, "beta": 108.17}, "sites": [["V", "2a", 0, 0, 0], ["Mn", "4i", 0.3335, 0, 0.6717], ["Mn", "4i", 0.3319, 0, 0.1615], ["Ga", "2c", 0, 0, 0.5]], "relaxed_in": "r²SCAN", "starting_structure": "a calculated one from the Alexandria database"}, "ground_state": {"method": "r²SCAN", "program": "dft", "energy_above_hull_meV_per_atom": 17, "magnetic_order": "antiferromagnetic"}, "notes_on_the_results": {"notes": ["In the calculated order, spins are opposed in all of the Mn2–Mn2 pairs at 2.60 Å and in all of the Mn1–V pairs at 2.63 Å. An element's sites are numbered as they come in the structure. The real crystal's pattern can be another.", "Spin–orbit coupling is added to the collinear state by second variation. In r²SCAN the spin moments within atomic spheres are V ±2.10, Mn1 ±3.64, Mn2 ±3.56, Ga ±0.07 μB. The magnetic atoms are taken to be those of V, Mn1 and Mn2.", "The easiest direction is [0.03 0 1]. Spins along b cost 0.045 meV per magnetic atom more, and along [1 0 0.43], the hardest, 0.048. The barrier between the first two is K = 0.42 MJ/m³, to within about 0.01 from the k-points and how they are summed.", "In meV per magnetic atom, the energy along b less that along [0.03 0 1] is made of +0.0317 from spin–orbit coupling in second variation with smearing, +0.0006 from removing the smearing and +0.0125 from the dipolar fields between the atoms (without a sample's shape). Half the change in each element's spin–orbit energy is V +0.0016, Mn +0.0277, Ga +0.0025. That splits what two elements cause together equally between them, and would add up to the first part if second order were exact.", "Orbital moments are means over a site's atoms, projected on orthogonalised (Löwdin) atomic orbitals, in second variation, and positive where parallel to the atom's spin.", "The dipolar part is summed over the spin density of the run without spin–orbit coupling. It leaves out each atom's field on itself, taking an atom to be all the points that lie nearest to it. With touching spheres as the atoms, it would be +0.0126 meV per magnetic atom, in place of +0.0125.", "In its projected form, r²SCAN sees the spin density only along the direction that is being tested, so a tilt of the spins away from that direction has no exchange field. Symmetry lets the spins cant when they lie along some of these directions. The projected form leaves out the energy of that canting, which can exceed the whole anisotropy, and reverse its sign.", "The finest k-mesh has 2,016 points. The directions' energies are summed on it by tetrahedra, which have no smearing but converge more slowly with the k-mesh. The density, the spin and orbital moments and the elements' shares have a Gaussian smearing of 0.1 eV. The PAW data and the cutoff, of 528 eV, are the defaults of the DFT code."]}, "run_times": {"this_property": ["r²SCAN single point (12 atoms, 252 k-points, spin-polarised): 14 s on 8 vCPUs (Intel Xeon).", "NumPy and SciPy, dipolar sum over the spin density: 3 s on 8 vCPUs (Intel Xeon).", "r²SCAN single point with force-theorem magnetic anisotropy, continued from the converged state (12 atoms, 252 k-points, 2,016-point k-mesh for the non-self-consistent bands, spin-polarised): 4.5 min on 8 vCPUs (Intel Xeon).", "Together these used 38 vCPU-minutes."]}}